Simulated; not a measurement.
{"formula": "KTbTe4", "space_group": "P4/nbm", "property": "relaxed structure and formation energy", "method": {"name": "r²SCAN+rVV10", "program": "our DFT code"}, "notes": ["A learned potential took the relaxation's first steps, and DFT finished it. No distortion of lower symmetry was looked for, except any that an order of spins or orbitals brings, so the crystal may be unstable against one.", "The values with spin–orbit coupling rest on a further run, with no atom moved. All the others leave it out. In our tests on six compounds, our DFT code and VASP differed by 0.01 eV per atom on average in the coupling's effect on the formation energy.", "The hull is built from a list of measured and predicted phases of these elements, in the same method. Most of those were relaxed by a learned potential and then loosely by DFT, which in a few left the potential's cell as it was.", "The formation energy is relative to bcc K, hcp Tb (taken without spin, though weak 5d moments would lower that metal by about 20 meV per atom in r²SCAN with 4f frozen) and trigonal Te.", "Our list of phases has no other structure of this formula, so none was compared.", "Tb is calculated as trivalent, with its 4f electrons held in the core, so their moment and levels are left out. Its PAW file is pslibrary's, regenerated with an added f projector that was set by agreement with VASP.", "Holding 4f in the core leaves false steps in formation energy from one lanthanide to the next. The energy above the hull mostly cancels these steps. A frozen 4f shell overstates the lanthanides' contraction. In our r²SCAN tests against measured cells, insulators' volumes were typically 2% too large with Pr or Nd and 1 to 2% too small with Dy to Tm, against 0.5% too large with Y, La or Lu.", "Without spin–orbit coupling, a narrow gap in r²SCAN+rVV10 of a compound of Sb, Te, Hg or Tl can be too wide as well as too narrow.", "Its values with spin–orbit coupling are our DFT code's without it, plus the changes that VASP finds in r²SCAN, since our DFT code can't add it with our PAW files that hold 4f electrons in the core."], "caution": "Some of these results are doubtful; see the notes after them.", "structure": {"origin_choice": 2, "cell": {"a": 6.83, "c": 8.621}, "sites": [["K", "2a", 0.25, 0.25, 0], ["Tb", "2b", 0.25, 0.25, 0.5], ["Te", "8m", 0.1051, 0.8949, 0.2869]], "relaxed_in": "r²SCAN+rVV10", "before_relaxation": {"source": "a calculated one, made by putting other elements into a structure from the Materials Project or the Crystallography Open Database and relaxing it with the learned potential PET-OMat", "space_group": "P4/nbm", "origin_choice": 2, "cell": {"a": 6.872, "c": 8.945}, "sites": [["K", "2a", 0.25, 0.25, 0], ["Tb", "2b", 0.25, 0.25, 0.5], ["Te", "8m", 0.1041, 0.8959, 0.2938]]}}, "values": {"formation_energy_eV_per_atom": -1.112, "energy_above_hull_meV_per_atom": 0, "band_gap_eV": 0.33, "gap_is_direct": false, "least_direct_gap_eV": 1.24, "density_g_per_cm3": 5.85, "volume_Å3_per_atom": 33.51, "magnetic_order_without_4f_moments": "none", "formation_energy_with_spin_orbit_eV_per_atom": -1.1, "band_gap_with_spin_orbit_eV": 0.28, "least_direct_gap_with_spin_orbit_eV": 1.17, "dimensions_of_bonding": 3, "is_polar": false, "nearest_neighbours_Å": {"Te–Te": 2.8, "Tb–Te": 3.2, "K–Te": 3.6}, "neighbours": {"K": "8 Te at 3.60 Å", "Tb": "8 Te at 3.20 Å [TbTe₈ square antiprism]", "Te": "1 Te at 2.80 Å, 2 Tb at 3.20 Å and 2 K at 3.60 Å"}, "lowest_mixture_of_other_formulas": [{"formula": "KTbTe2", "space_group": "R-3m", "share_of_atoms": 0.667, "formation_energy_eV_per_atom": -1.663, "structure_is_by_analogy": true}, {"formula": "Te", "share_of_atoms": 0.333}], "energy_above_that_mixture_meV_per_atom": -3}, "notes_on_the_results": {"notes": ["With a gap as narrow as this crystal's, r²SCAN+rVV10 can put the wrong valley lowest, as it does in Ge.", "Through its 8 Te, Tb shares edges with 4 Tb. That count leaves out K.", "The relaxed crystal is itself among the listed phases, one built by analogy with a form of KGdTe₄.", "No moments survive from a start with parallel spins.", "The band gap is indirect, from Γ to a point near k = (0.29, 0.29, 0.01). The least direct gap lies at Γ. Here k is in the reciprocal axes of the conventional cell.", "In VASP's r²SCAN, the gap with spin–orbit coupling is 0.29 eV, against 0.34 eV without it."], "on_the_method": {"known_error": "On compounds with a large volume per atom in our tests, it missed measured formation enthalpies by 0.06 eV per atom and volumes by 1.7% on average. Its competing phases and elements may have used any of our builds. Put on one zero, their energies agreed within 0.13 meV per atom in nine of ten, but about one magnetic run in fifty ended in another state."}}, "run_times": {"relaxation_and_ground_state": ["Our DFT code, r²SCAN+rVV10 single point, 5 runs (12 atoms): from 10 s (36 k-points, light settings) to 30 s (128 k-points) on 4 vCPUs (Intel Xeon), summing to 1.8 min.", "Our DFT code, r²SCAN+rVV10 relaxation (12 atoms, 54 k-points, 6 steps): 11 s on 16 vCPUs (Intel Xeon).", "Our DFT code, r²SCAN+rVV10 single point with band energies (12 atoms, 64 k-points, bands at 43 k-points): 9 s on 16 vCPUs (Intel Xeon).", "Our DFT code, r²SCAN+rVV10 single point with band energies, 2 runs (12 atoms, 64 k-points): 23 s (bands at 14 k-points) and 23 s (bands at 11 k-points) on 4 vCPUs (Intel Xeon)."]}}